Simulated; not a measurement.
{"series": "Permittivity and gap: perovskite SrZrO₃ with 1 M for Sr and 1 Na for Sr in 8 formula units, in the lowest arrangement found, stress-free", "what_changes": "M", "about": "These values are gathered from the members' own records, and the series may have further members that aren't given here. A pair of members is compared in the methods that have both. The methods disagree on it if two put it in opposite orders, each by more than any stated margin, and it's otherwise too close to tell if one is within that margin. Signs are counted likewise. A percentage is null where the mean size is within the margin. Agreement between methods doesn't show that they're right.", "quantities": [{"quantity": "1000 over the mean static permittivity", "methods_and_checks": ["DFT in VASP at 0 K, in small ordered cells, from structures that the learned potential PET-MAD proposed. Each functional has its own relaxations. A ferroelectric cell's permittivity is that of one frozen domain. So a dopant or strain that makes it more polar can lower it here, and yet raise it at room temperature, by bringing the Curie point nearer. No such permittivity has a check against measurements. Of the checks against measurements that bear on such cells, r²SCAN+rVV10 passed 2 and missed 1, as the members' records say. It missed the check of changes with doping and alloying. A doped cell is one arrangement in one shape of cell, either of which can decide the sign of a change."], "members": [{"member": "Bi", "note": "By formal charges, its ions' shifts give a polarisation in µC/cm² of 8.9 in r²SCAN+rVV10, 8.4 in PBEsol and 5.1 in the LDA. Its own record lists a doubt.", "r²SCAN+rVV10": 24.1, "PBEsol": 19.9, "LDA": 20.1}, {"member": "La", "note": "By formal charges, its ions' shifts give a polarisation in µC/cm² of 5.7 in r²SCAN+rVV10, 6.5 in PBEsol and 6.8 in the LDA. Its own record lists a doubt.", "r²SCAN+rVV10": 29.0, "PBEsol": 27.1, "LDA": 30.1}], "agreement": {"margin": 0.4, "all methods": {"on_each_member's_sign": {"agree": 2, "disagree": 0}, "on_each_pair's_order": {"agree": 1, "disagree": 0}}, "PBEsol against r²SCAN+rVV10": {"on_each_member's_sign": {"agree": 2, "disagree": 0}, "on_each_pair's_order": {"agree": 1, "disagree": 0}, "mean_difference": -3.05, "mean_absolute_difference_as_percent_of_the_mean_size": 11.5, "mean_absolute_difference_in_changes_between_members_as_percent_of_their_mean_size": 46.9}, "LDA against r²SCAN+rVV10": {"on_each_member's_sign": {"agree": 2, "disagree": 0}, "on_each_pair's_order": {"agree": 1, "disagree": 0}, "mean_difference": -1.45, "mean_absolute_difference_as_percent_of_the_mean_size": 9.6, "mean_absolute_difference_in_changes_between_members_as_percent_of_their_mean_size": 104.1}}}, {"quantity": "the permittivity between fields of ±1 MV/cm along the most polarisable axis", "methods_and_checks": ["DFT in VASP at 0 K, in small ordered cells, from structures that the learned potential PET-MAD proposed. Each functional has its own relaxations. For such cells it has no check against measurements. A doped cell is one arrangement in one shape of cell, either of which can decide the sign of a change."], "members": [{"member": "Bi", "note": "The field switches it in PBEsol. Its own record lists a doubt.", "r²SCAN+rVV10": 41.5, "PBEsol": 124.0, "LDA": 78.9}, {"member": "La", "note": "Its own record lists a doubt.", "r²SCAN+rVV10": 33.8, "PBEsol": 37.2, "LDA": 33.0}], "agreement": {"margin": 1.2, "all methods": {"on_each_member's_sign": {"agree": 2, "disagree": 0}, "on_each_pair's_order": {"agree": 1, "disagree": 0}}, "PBEsol against r²SCAN+rVV10": {"on_each_member's_sign": {"agree": 2, "disagree": 0}, "on_each_pair's_order": {"agree": 1, "disagree": 0}, "mean_difference": 43.0, "mean_absolute_difference_as_percent_of_the_mean_size": 114.1, "mean_absolute_difference_in_changes_between_members_as_percent_of_their_mean_size": 1027.3}, "LDA against r²SCAN+rVV10": {"on_each_member's_sign": {"agree": 2, "disagree": 0}, "on_each_pair's_order": {"agree": 1, "disagree": 0}, "mean_difference": 18.3, "mean_absolute_difference_as_percent_of_the_mean_size": 50.7, "mean_absolute_difference_in_changes_between_members_as_percent_of_their_mean_size": 496.1}}}, {"quantity": "the gap, in eV", "methods_and_checks": ["DFT in VASP at 0 K, in small ordered cells, from structures that the learned potential PET-MAD proposed. Each functional has its own relaxations, but for the hybrids and any G₀W₀, which are on the r²SCAN+rVV10 structures. Of the checks against measurements that bear on such cells, HSE06 passed 1 and missed none, as the members' records say. A doped cell is one arrangement in one shape of cell, either of which can decide the sign of a change."], "members": [{"member": "Bi", "note": "Its own record lists a doubt.", "r²SCAN+rVV10": 4.03, "PBEsol": 3.54, "LDA": 3.55, "HSE06": 4.98, "dielectric-dependent hybrid": 5.35}, {"member": "La", "note": "Its own record lists a doubt.", "r²SCAN+rVV10": 4.37, "PBEsol": 3.84, "LDA": 3.88, "HSE06": 5.45, "dielectric-dependent hybrid": 5.86}], "agreement": {"margin": 0.02, "all methods": {"on_each_member's_sign": {"agree": 2, "disagree": 0}, "on_each_pair's_order": {"agree": 1, "disagree": 0}}, "PBEsol against r²SCAN+rVV10": {"on_each_member's_sign": {"agree": 2, "disagree": 0}, "on_each_pair's_order": {"agree": 1, "disagree": 0}, "mean_difference": -0.51, "mean_absolute_difference_as_percent_of_the_mean_size": 12.1, "mean_absolute_difference_in_changes_between_members_as_percent_of_their_mean_size": 11.8}, "LDA against r²SCAN+rVV10": {"on_each_member's_sign": {"agree": 2, "disagree": 0}, "on_each_pair's_order": {"agree": 1, "disagree": 0}, "mean_difference": -0.485, "mean_absolute_difference_as_percent_of_the_mean_size": 11.5, "mean_absolute_difference_in_changes_between_members_as_percent_of_their_mean_size": 2.9}, "HSE06 against r²SCAN+rVV10": {"on_each_member's_sign": {"agree": 2, "disagree": 0}, "on_each_pair's_order": {"agree": 1, "disagree": 0}, "mean_difference": 1.02, "mean_absolute_difference_as_percent_of_the_mean_size": 24.2, "mean_absolute_difference_in_changes_between_members_as_percent_of_their_mean_size": 38.2}, "dielectric-dependent hybrid against r²SCAN+rVV10": {"on_each_member's_sign": {"agree": 2, "disagree": 0}, "on_each_pair's_order": {"agree": 1, "disagree": 0}, "mean_difference": 1.4, "mean_absolute_difference_as_percent_of_the_mean_size": 33.5, "mean_absolute_difference_in_changes_between_members_as_percent_of_their_mean_size": 50.0}}}]}